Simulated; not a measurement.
{"formula": "ZnSb2O6", "space_group": "P-31m", "property": "Mössbauer parameters", "of": {"nucleus": "121Sb"}, "method": {"name": "r²SCAN", "program": "dft", "known_error": "In our tests its isomer shifts missed 16 measured ones by 0.5 mm/s on average, and its quadrupole couplings missed 83 measured ones of various elements, three of them Sb's, by 10% in the median."}, "notes": ["The parameters are for atoms at rest. Velocities are for the γ ray of 37.13 keV. The coupling is eQVzz, for the ground level's tabulated quadrupole moment Q of −543 mb (Stone, IAEA, INDC(NDS)-0833, 2021).", "The isomer shift is against InSb, from the density at the nucleus by a straight line that is fitted to the measured shifts of 16 sites. In our tests that line put InSb itself at +0.47 mm/s, and not at zero. How well it ranks similar crystals hasn't been tested.", "Spin–orbit coupling is left out, which can move the gradients at and beside Sb. In our tests it moved some heavy elements' by next to nothing, and Bi's in Bi₂Se₃ by over half.", "The remaining notes are on the crystal's structure and ground state.", "The gap of an oxide of Zn, Cd, In or tetravalent Sn in r²SCAN is often half the real one."], "caution": "The crystal's structure or ground state is in some doubt; see the notes after the results.", "values": {"sites": {"Sb": {"isomer_shift_mm_per_s": 7.94, "quadrupole_coupling_mm_per_s": -2.75, "Vzz_1e21_V_per_m2": 6.28, "asymmetry": 0, "Vzz_axis": "along c"}}}, "structure": {"cell": {"a": 5.186, "c": 4.493}, "sites": [["Zn", "1a", 0, 0, 0], ["Sb", "2d", "1/3", "2/3", 0.5], ["O", "6k", 0.3514, 0, 0.2632]], "relaxed_in": "r²SCAN", "starting_structure": "a calculated one from the Open Quantum Materials Database"}, "ground_state": {"method": "r²SCAN", "program": "dft", "energy_above_hull_meV_per_atom": 79, "magnetic_order": "none"}, "notes_on_the_results": {"notes": ["By Löwdin's projections, Sb's valence shell holds 1.00 s and 1.76 p electrons, of which the p orbital along the axis of Vzz holds 0.58 electrons, and the two across it 0.59 each on average. These counts move charge from anions to cations, so they compare only between sites with like neighbours, and to about 0.03 electron. In our tests an imbalance of under 0.2 electron followed the gradient poorly. In a few test crystals an s electron was worth about −19 mm/s of shift, and a p electron +1.", "The remaining notes are on the crystal's structure and ground state.", "The crystal lies 79 meV per atom above another structure of this formula, a measured one (COD 9004697) in space group P4_2/mnm."]}, "run_times": {"this_property": ["r²SCAN single point with electric field gradients (9 atoms, 441 k-points): 10 s on 4 vCPUs (Intel Xeon).", "r²SCAN single point (9 atoms, 441 k-points): 12 s on 4 vCPUs (Intel Xeon).", "Together these used 88 vCPU-seconds."]}}